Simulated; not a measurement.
{"formula": "Ti4SnC3", "space_group": "P6_3/mmc", "property": "orbital make-up of the electronic states", "method": {"name": "r²SCAN, with Löwdin's projections of the states", "program": "our DFT code", "known_error": "In our tests on 61 crystals, our DFT code and VASP agreed within 0.05 eV on a centre and 1 point on a share nine times in ten, but another choice of orbitals often changes a share by 10 to 60% of itself, and typically moves a centre by 0.1 eV, or by 0.3 for an early metal's d and 0.7 for a metal's p."}, "notes": ["Our DFT code projects the states on free atoms' orbitals, made orthogonal by Löwdin's method, and our own script averages over energy, so counts and shares are approximate.", "A shell's centre is the mean energy of the middle 80% of its filled states, over all its element's atoms, and its marks are the means around their 10% and 90% points. Its count includes its share of the bonds, so a formally empty shell has one too.", "Energies are from the Fermi level, and states are counted down to −17 eV. A shell may have gaps between its marks, so its centre is a mean and needn't be a level. Weight in a distant band can pull a mark far out, and the centre too.", "Densities of states are of both spins, and are converged to about 5%, except beside narrow peaks and in dips. Those at the Fermi level are averaged over about 0.1 eV, so beside a steep edge they take in its tail.", "The rest of the states lies in shells that aren't named, such as most elements' outer s, or in no orbital, as between the atoms. Most metals' empty p shells aren't projected on, so their neighbours' counts and shares take in part of that weight.", "These states are calculated without spin–orbit coupling, which would split Sn 5p."], "structure": {"cell": {"a": 3.122, "c": 23.654}, "sites": [["Ti", "4e", 0, 0, 0.1508], ["Ti", "4f", "1/3", "2/3", 0.0502], ["Sn", "2c", "1/3", "2/3", 0.25], ["C", "2a", 0, 0, 0], ["C", "4f", "1/3", "2/3", 0.6068]], "relaxed_in": "r²SCAN", "starting_structure": "a calculated one, made by putting other elements into a structure from the Materials Project or the Crystallography Open Database and relaxing it with the learned potential PET-OMat"}, "values": {"filled_shells": {"Ti 3d": {"electrons_per_atom": 2.8, "centre_eV": -3.01, "lower_mark_eV": null, "upper_mark_eV": -0.8}, "Sn 5s": {"electrons_per_atom": 1.4, "centre_eV": -7.85, "lower_mark_eV": -11.0, "upper_mark_eV": -3.2}, "Sn 5p": {"electrons_per_atom": 2.9, "centre_eV": null, "lower_mark_eV": null, "upper_mark_eV": -1.5}, "C 2p": {"electrons_per_atom": 3.4, "centre_eV": -3.48, "lower_mark_eV": -5.1, "upper_mark_eV": -2.1}}, "states_at_the_fermi_level_per_eV_per_atom": 0.33, "mean_states_per_eV_per_atom_in_ranges_from_the_fermi_level": {"−1.5 to 0 eV": 0.21, "−0.3 to 0 eV": 0.28, "0 to 0.3 eV": 0.29, "0 to 1.5 eV": 0.54}, "shares_at_the_fermi_level_percent": {"Ti 3d": 85, "C 2p": 6, "Sn 5p": 4, "the rest": 4}, "states_at_the_fermi_level_per_eV_per_atom_of_its_element": {"Ti 3d": 0.56, "Sn 5s": 0.012, "Sn 5p": 0.11, "C 2p": 0.05}}, "ground_state": {"method": "r²SCAN", "program": "our DFT code", "energy_above_hull_meV_per_atom": 1, "magnetic_order": "none"}, "notes_on_the_results": {"notes": ["Part of Sn 5p lies far down, among the s bands, which pull its lower mark down to −8.6 eV, and can pull its centre too, which comes out at −3.74 eV, so neither is given as a value.", "Part of Ti 3d lies far down, among the s bands, which pull its lower mark down to −7.7 eV, so that isn't given as a value.", "Within 1.5 eV of the Fermi level the density of states, per eV and atom and averaged over about 0.1 eV, is highest (0.80) at +1.15 eV. Within 1.5 eV of the Fermi level it is lowest (0.16) at −1.35 eV."]}, "run_times": {"this_property": ["Our DFT code, r²SCAN single point with density of states (16 atoms, 507 k-points, 1,728-point k-mesh for the density of states): 25 s on 16 vCPUs (AMD EPYC)."]}}